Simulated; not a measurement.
{"formula": "RuSi", "space_group": "P2_13", "property": "phonon spectrum", "method": {"name": "harmonic phonons by finite displacements in r²SCAN", "program": "The DFT code for the forces and phonopy 4.13 for the dynamical matrices, with our own scripts for the force constants, their interpolation and the sums", "known_error": "In our tests of r²SCAN on insulators without moments, the highest optical frequency at Γ, without any longitudinal shift, was typically 1.3% from the measured one (91 crystals) and the entropy at 298 K 1.2% (62), with nine in ten within about 6 and 4%, but one soft polar mode was 30% too low. Those tests had phonopy's usual interpolation, and not this one, which hasn't been tested against measurement. It's least sure for the softest sound waves, which it can make too stiff or too soft, and so for the displacements, above all in layers, chains or molecules."}, "notes": ["The force constants are from frozen waves at 4 distinct wavevectors, on a superlattice that is at least 9 Å across.", "The LO–TO splitting is from Born charges and ε∞ found by perturbation theory with r²SCAN.", "The optical frequencies at Γ are without the shift of the longitudinal modes.", "On a superlattice under 10 Å across the displacements may be off by 5% or more, since it has few of the long waves on which they rest.", "The sums over the modes are given whether or not the crystal survives to each temperature, and leave out anharmonicity and thermal expansion.", "An instability between the calculated wavevectors could be missed, as could a weak one to a uniform strain.", "The Debye temperature is that of a Debye spectrum with the same mean frequency, and can lie far from the usual one, which rests on the sound waves.", "The remaining notes are on the crystal's structure and ground state.", "In an intermetallic compound, boride, carbide or silicide of a transition metal, the gap in r²SCAN can be too wide as well as too narrow."], "structure": {"cell": {"a": 4.705}, "sites": [["Ru", "4a", 0.1205, 0.1205, 0.1205], ["Si", "4a", 0.4123, 0.4123, 0.4123]], "relaxed_in": "r²SCAN", "starting_structure": "a calculated one from the Materials Project"}, "values": {"has_imaginary_modes": false, "highest_frequency_cm-1": 480, "optical_frequencies_at_gamma_cm-1": [166, 176, 176, 202, 202, 202, 263, 263, 263, 305, 305, 306, 306, 306, 318, 318, 318, 406, 446, 446, 446], "highest_longitudinal_frequency_at_gamma_cm-1": 466, "frequencies_at_zone_boundary_cm-1": {"M": [119, 119, 135, 135, 196, 196, 212, 212, 213, 213, 249, 249, 287, 287, 292, 292, 309, 309, 347, 347, 426, 426, 480, 480], "X": [127, 127, 134, 134, 182, 182, 191, 191, 228, 228, 242, 242, 280, 280, 304, 304, 328, 328, 335, 335, 422, 422, 473, 473], "R": [155, 155, 155, 155, 166, 166, 166, 166, 262, 262, 262, 262, 277, 277, 277, 277, 334, 334, 334, 334, 455, 455, 455, 455]}, "dispersion_cm-1": {"(ζ, 0, 0)": {"ζ = 0": [0, 0, 0, 166, 176, 176, 202, 202, 205, 263, 263, 263, 305, 305, 306, 306, 311, 318, 318, 353, 406, 446, 446, 466], "ζ = 1/8*": [36, 38, 53, 166, 175, 178, 197, 205, 209, 251, 257, 266, 300, 300, 306, 307, 315, 318, 321, 351, 408, 439, 453, 468], "ζ = 1/4*": [70, 74, 101, 163, 172, 183, 194, 209, 218, 233, 244, 262, 291, 294, 306, 307, 321, 322, 327, 345, 411, 434, 462, 471], "ζ = 3/8*": [101, 107, 133, 154, 166, 188, 192, 208, 222, 227, 233, 254, 282, 286, 305, 305, 325, 327, 331, 339, 416, 428, 469, 473], "ζ = 1/2": [127, 127, 134, 134, 182, 182, 191, 191, 228, 228, 242, 242, 280, 280, 304, 304, 328, 328, 335, 335, 422, 422, 473, 473]}, "(ζ, ζ, 0)": {"ζ = 0": [0, 0, 0, 166, 176, 176, 202, 202, 205, 263, 263, 263, 305, 305, 306, 306, 311, 318, 318, 353, 406, 446, 446, 466], "ζ = 1/8*": [39, 52, 81, 166, 175, 177, 195, 207, 212, 244, 253, 266, 294, 302, 305, 309, 314, 319, 324, 351, 409, 437, 457, 468], "ζ = 1/4*": [75, 97, 143, 158, 174, 179, 196, 215, 221, 228, 234, 260, 280, 294, 300, 305, 312, 321, 335, 349, 416, 432, 468, 473], "ζ = 3/8*": [103, 126, 134, 149, 183, 197, 198, 212, 217, 227, 239, 254, 278, 288, 295, 299, 309, 315, 344, 348, 423, 428, 476, 478], "ζ = 1/2": [119, 119, 135, 135, 196, 196, 212, 212, 213, 213, 249, 249, 287, 287, 292, 292, 309, 309, 347, 347, 426, 426, 480, 480]}, "(ζ, ζ, ζ)": {"ζ = 0": [0, 0, 0, 166, 176, 176, 202, 202, 205, 263, 263, 263, 305, 305, 306, 306, 311, 318, 318, 353, 406, 446, 446, 466], "ζ = 1/8*": [53, 54, 100, 168, 174, 176, 194, 211, 214, 238, 249, 265, 290, 300, 307, 307, 313, 318, 327, 352, 410, 436, 459, 469], "ζ = 1/4*": [97, 100, 153, 156, 171, 191, 192, 216, 223, 224, 237, 262, 277, 291, 295, 299, 315, 320, 340, 349, 420, 433, 470, 472], "ζ = 3/8*": [127, 137, 147, 159, 163, 176, 183, 198, 239, 242, 261, 265, 279, 281, 283, 287, 322, 323, 342, 343, 436, 439, 469, 469], "ζ = 1/2": [155, 155, 155, 155, 166, 166, 166, 166, 262, 262, 262, 262, 277, 277, 277, 277, 334, 334, 334, 334, 455, 455, 455, 455]}}, "density_of_states": {"bin_width_cm-1": 25, "percent_of_modes": [0, 0, 1, 2, 5, 6, 6, 8, 9, 8, 5, 13, 11, 8, 0, 0, 3, 5, 7, 2]}, "mean_frequency_cm-1": 271, "mean_frequency_by_element_cm-1": {"Ru": 212, "Si": 329}, "debye_temperature_of_the_mean_frequency_K": 520, "widest_gap_cm-1": 53, "branch_groups": [{"branches": 12, "range_cm-1": [0, 266], "kinetic_energy_percent": {"Ru": 80, "Si": 20}}, {"branches": 8, "range_cm-1": [276, 353], "kinetic_energy_percent": {"Si": 75, "Ru": 25}}, {"branches": 4, "range_cm-1": [406, 480], "kinetic_energy_percent": {"Si": 90}}], "zero_point_energy_meV_per_atom": 50.4, "vibrational_free_energy_meV_per_atom": {"50 K": 50, "100 K": 49, "200 K": 39, "298 K": 20, "600 K": -77, "1000 K": -264}, "vibrational_entropy_J_per_K_mol_atoms": {"50 K": 0.8, "100 K": 4.7, "200 K": 14.3, "298 K": 22.3, "600 K": 38.3, "1000 K": 50.8}, "isochoric_heat_capacity_J_per_K_mol_atoms": {"50 K": 2.5, "100 K": 9.4, "200 K": 18.1, "298 K": 21.4, "600 K": 24.0, "1000 K": 24.6}, "isochoric_specific_heat_at_298_K_J_per_g_K": 0.331, "mean_on_site_force_constant_N_per_m": {"Ru": 305, "Si": 195}, "rms_displacement_along_one_axis_at_298_K_Å": {"Ru": 0.053, "Si": 0.065}, "rms_displacement_along_one_axis_at_0_K_Å": {"Ru": 0.03, "Si": 0.045}}, "ground_state": {"method": "r²SCAN", "program": "dft", "energy_above_hull_meV_per_atom": 0, "magnetic_order": "none"}, "notes_on_the_results": {"notes": ["For the interpolation, each force constant, apart from the dipoles' part, which is summed by Ewald's method, is shared among its pair's periodic images, with weights that fall as the seventh power of their distance, and the shares are then adjusted to meet Born and Huang's conditions of rotational invariance and zero stress. That leaves the modes at the superlattice's own wavevectors as they were calculated.", "The zone's boundary is listed only where a wave doubles the cell. The softest mode there has 86% of its kinetic energy on Ru and 14% on Si. Ru moves furthest.", "The dispersion's lines are in the reciprocal axes of the conventional cell, and run from Γ up to the wave that doubles the primitive cell. A point with * is interpolated, which is least sure for the lowest branches, and can make a real mode imaginary, or an imaginary one real. At ζ = 0 the longitudinal modes have their shift for that direction. On a superlattice under 10 Å across, a low mode with * can be off by half or more, as one was in our test of HfVGe."]}, "run_times": {"this_property": ["r²SCAN single point (8 atoms, 864 k-points): 15 s on 4 vCPUs (Intel Xeon).", "r²SCAN single point, 20 runs: from 31 s (8 atoms, 864 k-points) to 82 s (16 atoms, 432 k-points) on 16 vCPUs, summing to 18 min.", "r²SCAN DFPT permittivity and Born charges with their ground state (8 atoms, 432 k-points, 432-point k-mesh for the field's response in a reduced basis): 73 s on 16 vCPUs (AMD EPYC).", "phonopy, phonon spectrum and thermal properties from given force constants (8 atoms): 1 s on 4 vCPUs (AMD EPYC).", "phonopy, phonon spectrum and thermal properties from given force constants (8 atoms): 4 s on 1 vCPU (Intel Xeon).", "phonopy, phonon density of states from given force constants (8 atoms): 1 s on 1 vCPU (Intel Xeon).", "phonopy, phonon dispersion from given force constants (8 atoms): 1 s on 1 vCPU (Intel Xeon).", "Together these used 5.2 vCPU-hours."]}}